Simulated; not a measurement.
{"formula": "Y2Co5Ga4", "space_group": "Fmmm", "property": "electric field gradients and quadrupole couplings", "method": {"name": "r²SCAN", "program": "dft", "known_error": "In our tests on 74 crystals, none a known magnet or with a U, 83 quadrupole couplings lay typically 10% from the measured ones, but small ones can be far off, and in four salts with nearly degenerate d orbitals Fe's Mössbauer splittings were mostly 1.6 to 3 times too large."}, "notes": ["The gradients are for atoms at rest. Vzz is the tensor's principal value of largest size. A coupling is the size of eQVzz/h, for the isotope's tabulated quadrupole moment Q (Stone, IAEA, INDC(NDS)-0833, 2021). A site's number counts its element's sites in the structure's order.", "The gradients are those of the magnetic state, whose order, uneven filling of the orbitals or slight distortion can give a site a gradient or an asymmetry that the structure's symmetry forbids. Where it makes a site's atoms differ, the largest is given. An NQR line leaves out the hyperfine field of that order, which would split it.", "The remaining notes are on the crystal's structure and ground state.", "r²SCAN puts the magnetic metals Cr, Fe and Co too low in energy beside many of their compounds, so one that has been made can seem unstable, most of all where that element is among its competing phases.", "r²SCAN can give a metal moments that are too large, or that the real one lacks, and can choose the wrong order."], "caution": "Some of these results are doubtful; see the notes after them.", "structure": {"cell": {"a": 5.356, "b": 9.171, "c": 14.269}, "sites": [["Y", "8i", 0, 0, 0.3691], ["Co", "4a", 0, 0, 0], ["Co", "8e", 0.25, 0.25, 0], ["Co", "8f", 0.25, 0.25, 0.25], ["Ga", "16m", 0, 0.1526, 0.1316]], "relaxed_in": "r²SCAN", "starting_structure": "a calculated one from the Alexandria database"}, "values": {"sites": {"Y": {"Vzz_1e21_V_per_m2": -3.57, "asymmetry": 0.74}, "Co1": {"Vzz_1e21_V_per_m2": -7.72, "asymmetry": 0.53, "isotope": "59Co", "quadrupole_coupling_size_MHz": 78.4, "highest_NQR_line_MHz": 16.3}, "Co2": {"Vzz_1e21_V_per_m2": 3.15, "asymmetry": 0.99, "isotope": "59Co", "quadrupole_coupling_size_MHz": 32.0, "highest_NQR_line_MHz": 6.14}, "Co3": {"Vzz_1e21_V_per_m2": 2.21, "asymmetry": 0.42, "isotope": "59Co", "quadrupole_coupling_size_MHz": 22.4, "highest_NQR_line_MHz": 4.72}, "Ga": {"Vzz_1e21_V_per_m2": -9.25, "asymmetry": 0.61, "Vzz_axis": "towards a neighbouring Co", "isotope": "69Ga", "quadrupole_coupling_size_MHz": 38.2, "highest_NQR_line_MHz": 20.3}}}, "ground_state": {"method": "r²SCAN", "program": "dft", "energy_above_hull_meV_per_atom": 145, "magnetic_order": "ferromagnetic", "kind_of_order_is_decided_in_this_method": false}, "notes_on_the_results": {"notes": ["By Löwdin's projections, Ga's p orbital along the axis of Vzz holds 0.95 electrons, and the two across it 0.83 each on average. These counts move charge from anions to cations, so they compare only between sites with like neighbours, and to about 0.03 electron. In our tests an imbalance of under 0.2 electron followed the gradient poorly.", "At Y, Co1, Co2 and Co3, a coarser mesh of k-points may change the gradient by up to a quarter, or by 0.04 × 10²¹ V/m² where it is small.", "Where the asymmetry is near 1, Vzz's sign and axis say little.", "The remaining notes are on the crystal's structure and ground state.", "The magnetic order is undecided, since the lowest states are too close to rank with confidence."]}, "run_times": {"this_property": ["r²SCAN single point with electric field gradients, 2 runs (11 atoms, spin-polarised): 58 s (600 k-points) and 1.7 min (1,080 k-points) on 16 vCPUs (AMD EPYC).", "r²SCAN single point (11 atoms, 600 k-points, spin-polarised): 73 s on 16 vCPUs (AMD EPYC).", "Together these used 62 vCPU-minutes."]}}